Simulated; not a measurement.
{"formula": "MnVAsO6", "space_group": "P-31c", "property": "magnetic ground state among collinear orders", "method": {"name": "r²SCAN+U (U = 1.7 eV on Mn and 1 eV on V)", "program": "dft", "known_error": "On oxides and halides with a U in our tests, it told rightly whether a magnet has a net moment or is an antiferromagnet in 158 of 184, missed measured ordered moments by 0.3 μB on average, and gave an order to 10 of 11 that really have none. Its competing phases and elements may have used any of our builds. Put on one zero, their energies agreed within 0.13 meV per atom in nine of ten, but about one magnetic run in fifty ended in another state."}, "notes": ["The moments are spins alone, and a site's is that within a sphere whose radius is about 0.4 of its atom's shortest bond.", "In our tests on oxides of divalent Mn or Ni, the gap in r²SCAN with a U was mostly too narrow, by up to 1.8 eV."], "caution": "Some of these results are doubtful; see the notes after them.", "structure": {"cell": {"a": 4.869, "c": 9.195}, "sites": [["Mn", "2b", 0, 0, 0], ["V", "2c", "1/3", "2/3", 0.25], ["As", "2d", "2/3", "1/3", 0.25], ["O", "12i", 0.0073, 0.371, 0.6395]], "relaxed_in": "r²SCAN+U (U = 1.7 eV on Mn and 1 eV on V)", "starting_structure": "a calculated one from the Alexandria database"}, "values": {"magnetic_order": "ferromagnetic", "kind_of_order_is_decided_in_this_method": false, "net_moment_μB_per_formula_unit": 5.0, "magnetisation_T": 0.62, "site_moments_μB": {"Mn": 4.26, "V": 0.17}, "list_of_orders": [{"order": "parallel spins", "energy_meV_per_magnetic_atom": 0}, {"order": "spins opposed in none of the Mn–Mn pairs at 4.60 Å and 2/3 at 4.87 Å", "energy_meV_per_magnetic_atom": 0.7}, {"order": "spins opposed in half of the Mn–Mn pairs at 4.60 Å and 2/3 at 4.87 Å", "energy_meV_per_magnetic_atom": 1.0}, {"order": "spins opposed in half of the Mn–Mn pairs at 4.60 Å and none at 4.87 Å", "energy_meV_per_magnetic_atom": 1.1}, {"order": "spins opposed in all of the Mn–Mn pairs at 4.60 Å and 2/3 at 4.87 Å", "energy_meV_per_magnetic_atom": 1.3}]}, "ground_state": {"method": "r²SCAN+U", "program": "dft", "energy_above_hull_meV_per_atom": 67}, "notes_on_the_results": {"notes": ["By their coarse meshes of k-points, the list's energies can be several meV off.", "The magnetic order is undecided, since the lowest states are too close to rank with confidence. One of them has opposed spins and no net moment, and the values are for another.", "This is the lowest state found from seven collinear starts. The list's distances and energies, per Mn, are from rougher runs with fewer k-points, on the structure relaxed from parallel spins. With the full k-points, and relaxed only where that promised a gain, the best other state lies 0.7 meV per Mn higher. The gap depends on the order: in r²SCAN+U and on the same k-points, another state, with opposed spins and no net moment, has a gap that is 0.28 eV wider. In the rougher runs, an opposed order at +1.0 meV per Mn has a gap in r²SCAN+U that is 0.35 eV wider than parallel spins'. The list leaves out further states, from +2.0 up.", "The electrons with a U may settle in several states, and this is the lowest that a search found in this cell."]}}